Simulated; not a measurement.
{"formula": "Lu5GaS9", "space_group": "P-1", "property": "point defect", "of": {"defect": "Zr on Lu's site", "site": ["Lu", "2i", 0.361, 0.1575, 0.7668]}, "method": {"name": "DD-RSH-CAM supercell at one k-point, with the atoms held where r²SCAN left them after a search in PBEsol, and corrected for its size", "program": "VASP 6.6.1, with our DFT code for the band gap and the permittivities, and pydefect 0.10.1 for the correction", "known_error": "Seventeen donors' levels were 0.19 eV from measured ones on average, but the six deeper than 0.1 eV were 0.4 off and the worst 1.7."}, "notes": ["Where Zr has a partly filled d or f shell, its levels are less sure, since its structures and spins come from semilocal functionals, and a hybrid too can misplace such a shell.", "Each charge's spin was chosen at a k-point that splits degenerate levels, and in PBEsol unless another came close there, so a higher one may be the true one. Only the nearest neighbours are listed, so longer bonds may be left out.", "The remaining notes are on the crystal's structure and ground state.", "The gap in r²SCAN is typically 20 to 30% too narrow, by our tests."], "caution": "Some of these results are doubtful; see the notes after them.", "values": {"host_band_gap_eV": 3.3, "stable_charges": [1, 0, -1], "further_charges_may_be_stable": true, "transition_levels": [{"charges": "+1/0", "above_valence_band_eV": 2.62, "below_conduction_band_eV": 0.68}, {"charges": "0/-1", "above_valence_band_eV": 3.24, "below_conduction_band_eV": 0.06}]}, "structure": {"cell": {"a": 7.745, "b": 10.045, "c": 10.147, "alpha": 106.29, "beta": 100.27, "gamma": 101.86}, "sites": [["Lu", "2i", 0.0358, 0.1891, 0.4565], ["Lu", "2i", 0.1375, 0.8537, 0.2227], ["Lu", "2i", 0.2486, 0.4896, 0.0101], ["Lu", "2i", 0.3097, 0.8218, 0.8782], ["Lu", "2i", 0.361, 0.1575, 0.7668], ["Ga", "2i", 0.3772, 0.5978, 0.4747], ["S", "2i", 0.0484, 0.6678, 0.9572], ["S", "2i", 0.0869, 0.9819, 0.8147], ["S", "2i", 0.1396, 0.3217, 0.7359], ["S", "2i", 0.1884, 0.6634, 0.6097], ["S", "2i", 0.2324, 0.0038, 0.4942], ["S", "2i", 0.3258, 0.3508, 0.3996], ["S", "2i", 0.3493, 0.6766, 0.2794], ["S", "2i", 0.418, 0.9923, 0.1545], ["S", "2i", 0.4801, 0.3338, 0.0393]], "relaxed_in": "r²SCAN", "starting_structure": "a measured one from the Crystallography Open Database"}, "ground_state": {"method": "r²SCAN", "program": "our DFT code", "energy_above_hull_meV_per_atom": 0, "magnetic_order": "none"}, "notes_on_the_results": {"notes": ["Charges from +1 to −3 were calculated, in a supercell of 60 atoms whose images lie 11.4 Å apart. There, at one mean-value k-point, away from Γ, VASP relaxed 22 defect structures with PBEsol, and then, with r²SCAN, the best at each charge that the defect held. A relaxation stops, often at its first step in the second functional, once it is predicted to gain under 4 meV more in the first or 8 meV in the second, and that gain is counted. One that runs out of steps may have up to 50 meV left. The size correction (after Kumagai and Oba) uses a static permittivity of 12.2 to 13.5 by axis. Of three sites it is on the one that is lowest at a charge of +1, by 0.01 and 0.17 eV in PBEsol. Its other charges were started only there, and on another site its levels may differ. Of the five sites that Lu has, only three were calculated.", "VASP then ran DD-RSH-CAM on five of the defect's structures and on the perfect cell, with the atoms held. Those are the states that were stable in r²SCAN or might become so, with any other spin that lay lowest in PBEsol but that neither of the two could hold, and the hybrid hasn't tested any other charge. The valence-band top is the perfect cell's highest level, moved by r²SCAN's step from its k-point to the true top, and the gap of 3.3 eV is DD-RSH-CAM's by our DFT code. DD-RSH-CAM's share of exact exchange falls from 100% at short range to 18% at long range, which is the inverse of the crystal's electronic permittivity, and is half way between at 0.4 Å.", "As the Fermi level rises through the gap, the defect's charge goes from +1 to 0, then −1. (+1/0) lies 2.62 eV above the valence-band top and 0.68 eV below the conduction-band bottom. (0/−1) lies 3.24 eV above the valence-band top and 0.06 eV below the conduction-band bottom.", "Counting from the valence-band top, the study from r²SCAN's energies, in HSE06's gap of 2.8 eV, has (+1/0) at 2.10 eV. That puts (+1/0) 0.66 eV below HSE06's conduction-band bottom. That study's energy at a charge of 0 isn't plain r²SCAN's, whose self-interaction tends to spread a carrier. The trapped electron's energy is taken from its orbital, as calculated in the same structure without that carrier.", "At a charge of +1, it has 6 S at 2.54 to 2.64 Å, where Lu had 6 S at 2.65 to 2.70 Å. At a charge of 0, with one unpaired electron and 79% of the atoms' spin on one Zr, it has 6 S at 2.60 to 2.68 Å, where Lu had 6 S at 2.65 to 2.70 Å. At a charge of −1, with two unpaired electrons and 67% of the atoms' spin on one Zr, it has 6 S at 2.63 to 2.71 Å, where Lu had 6 S at 2.65 to 2.70 Å.", "With self-interaction taken out, the study in r²SCAN traps an electron 0.66 eV from the conduction-band bottom, at a charge of 0. Methods can differ by half an eV or more on such a carrier, even on one structure.", "No starting structure put a second electron into the first one's distortion, so a state with two may lie lower than any here, which would deepen its level or add one.", "The level (0/−1) lies so near the conduction-band bottom that the charge −1 may not be stable."]}, "run_times": {"this_property": ["Our DFT code, r²SCAN DFPT permittivity and Born charges with their ground state (30 atoms, 36 k-points, further k-points of its own for the field's response): 4.8 min on 16 vCPUs (Intel Xeon).", "Our DFT code, RPA@r²SCAN dielectric matrix at one q-point with its ground state (30 atoms, 1 k-point, 2,994 empty bands, 100 eV screening cutoff): 3.0 min on 16 vCPUs (Intel Xeon).", "Our DFT code, DD-RSH-CAM single point (30 atoms, 12 k-points): 4.6 min on 32 vCPUs (Intel Xeon).", "Our DFT code, r²SCAN single point (30 atoms, 12 k-points): 46 s on 4 vCPUs (Intel Xeon).", "Our DFT code, HSE06 single point (30 atoms, 12 k-points): 3.4 min on 32 vCPUs (Intel Xeon).", "Our DFT code, r²SCAN single point with band energies (30 atoms, 36 k-points, bands at 4 k-points): 12 s on 16 vCPUs (AMD EPYC).", "Our DFT code, r²SCAN DFPT Γ-point phonons, permittivity and Born charges with their ground state (30 atoms, 36 k-points, further k-points of its own for the field's response): 5.4 min on 16 vCPUs (AMD EPYC).", "pydefect, finite-size charge corrections, 33 runs: 2 to 5 s each on 4 vCPUs, summing to 90 s.", "Its runs, timed or not, include those on the perfect crystal, and the semilocal search for the defect's structures."]}}